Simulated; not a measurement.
{"formula": "SrCoF4", "space_group": "I4_1/a", "property": "electric field gradients and quadrupole couplings", "method": {"name": "r²SCAN+U (U = 2.3 eV on Co)", "program": "dft", "known_error": "In our tests on 74 crystals, none a known magnet or with a U, 83 quadrupole couplings lay typically 10% from the measured ones, but small ones can be far off, and in four salts with nearly degenerate d orbitals Fe's Mössbauer splittings were mostly 1.6 to 3 times too large."}, "notes": ["The gradients are for atoms at rest. Vzz is the tensor's principal value of largest size. A coupling is the size of eQVzz/h, for the isotope's tabulated quadrupole moment Q (Stone, IAEA, INDC(NDS)-0833, 2021).", "The gradients are those of the magnetic state, whose order, uneven filling of the orbitals or slight distortion can give a site a gradient or an asymmetry that the structure's symmetry forbids. Where it makes a site's atoms differ, the largest is given. An NQR line leaves out the hyperfine field of that order, which would split it.", "The remaining notes are on the crystal's structure and ground state.", "In our tests on five chlorides and bromides, the gap in r²SCAN with a U was up to 1.5 eV too narrow. We have tested no fluoride, whose gap may be several eV too narrow.", "r²SCAN+U can choose the wrong magnetic order, or give one to a crystal that really has none."], "caution": "The crystal's structure or ground state is in some doubt; see the notes after the results.", "values": {"sites": {"Sr": {"Vzz_1e21_V_per_m2": -1.26, "asymmetry": 0.0, "isotope": "87Sr", "quadrupole_coupling_size_MHz": 9.29, "highest_NQR_line_MHz": 1.55}, "Co": {"Vzz_1e21_V_per_m2": 2.42, "asymmetry": 0.0, "Vzz_axis": "along c", "isotope": "59Co", "quadrupole_coupling_size_MHz": 24.6, "highest_NQR_line_MHz": 5.26}, "F": {"Vzz_1e21_V_per_m2": 6.19, "asymmetry": 0.09}}}, "structure": {"origin_choice": 2, "cell": {"a": 5.464, "c": 11.523}, "sites": [["Sr", "4a", 0, 0.25, 0.125], ["Co", "4b", 0, 0.25, 0.625], ["F", "16f", 0.175, -0.0021, 0.2856]], "relaxed_in": "r²SCAN+U (U = 2.3 eV on Co)", "starting_structure": "a calculated one from the Alexandria database"}, "ground_state": {"method": "r²SCAN+U", "program": "dft", "energy_above_hull_meV_per_atom": 37, "magnetic_order": "antiferromagnetic"}, "notes_on_the_results": {"notes": ["By Löwdin's projections, Co's d orbitals hold 7.19 electrons, and dxy + dx²−y² − (dxz + dyz)/2 − dz² is +0.01, with z along the axis of Vzz. These counts move charge from anions to cations, so they compare only between sites with like neighbours, and to about 0.03 electron. A positive imbalance makes Vzz more positive, but uneven p orbitals, which aren't counted, often outweigh it.", "The remaining notes are on the crystal's structure and ground state.", "Another structure of this formula, one built by analogy with a form of BaCoF₄, in space group Cmc2_1, lies 9 meV per atom below the crystal.", "The electrons with a U may settle in several states, and this is the lowest that a search found in this cell."]}, "run_times": {"this_property": ["r²SCAN+U single point with electric field gradients (12 atoms, 245 k-points, spin-polarised): 69 s on 4 vCPUs (AMD EPYC).", "r²SCAN+U single point (12 atoms, 245 k-points, spin-polarised): 83 s on 4 vCPUs (AMD EPYC).", "Together these used 10 vCPU-minutes."]}}